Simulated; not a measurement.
{"material": "amorphous SiO₂/largely crystalline HfO₂ with an oxide layer of 75% Dy and 25% Ge", "family": "dipole layers between amorphous silica and largely crystalline hafnia", "design": {"dopant": "Ge", "codopant": "Dy", "share": 75}, "added_cations_1e14_per_cm2": {"Dy": 5.44, "Ge": 1.81}, "method": "Learned potentials made this structure. NEP89 quenched the two films, and PET-MAD relaxed them, and then, with every mass set to 25 u, melted the middle of the stack at 5000 K, held it at 3200 K for 4.5 ps, cooled it to 1400 K in 9 ps and then to 100 K, and relaxed it. r²SCAN in our DFT code at 500 eV (PAW, Γ point, dipole correction) then relaxed it for up to 12 steps, towards 0.12 eV/Å. Atoms tagged 0 stayed where the potentials put them, and those tagged 2 moved as one body. The undoped stacks' and crystalline oxides' values were calculated beforehand in our DFT code, with the same PAW files. A threshold shift is the vacuum step of a blank, which is the same stack with a layer of HfO₂, less this stack's. The learned potential is poor for open 4f shells, so it melted Y in place of Dy, and only the DFT relaxation tells the two apart. There Dy is trivalent, with its 4f electrons held in the core, so their levels are left out of the gap.", "check_against_measurements": "This method missed its check: for six elements, differences between mean shifts were 0.32 V off, where 0.25 was allowed and predicting no change gives 0.44. That supports a large change's direction, and not its size. The other quantities are unchecked. Measured with Dy alone, in other stacks: about −0.25 V from a 1 nm cap, of which an unknown share reached the interface (Van Elshocht et al., Journal of Vacuum Science and Technology B 27, 209, 2009). No measured shift was compared for Ge.", "limits": "There is no silicon channel, gate metal or fixed charge, and the layer was put at the interface by hand. The potentials have no explicit long-range electrostatics. PET-MAD's energies favour large dipoles more than r²SCAN's do, so it probably exaggerates differences between layers. The slab's free faces can set its gap. The melt's height is fixed by an assumed volume for each oxide, which the added thickness mostly repeats.", "note": "This is one small glass. Its step scatters from glass to glass by 0.6 to 1.2 V, depending on the layer, so only the mean of many is a prediction. A state's shares are as our DFT code divides it among the atoms, and another division would give other shares.", "caution": "Some of these results are doubtful; see the notes after them.", "zero_of_the_shifts": "The blank only adds HfO₂ to HfO₂, which should shift nothing, yet its vacuum step lies 0.26 ± 0.05 V from that of the stack with no layer, for an unknown cause. So the zero of these shifts is unsure by about that much, and those from the blank were mostly more negative than the measured ones.", "threshold_shift_of_all_cells_V": {"mean": -0.312, "standard_error": 0.073, "cells": 125, "mean_from_the_stack_with_no_layer": -0.043}, "r2SCAN": {"vacuum_step_hafnia_less_silica_eV": -1.97, "slab_gap_eV": 3.506, "highest_filled_state_shares": {"O": 0.95, "Si": 0.01, "Hf": 0.01, "Dy": 0.02, "Ge": 0.01}, "lowest_empty_state_shares": {"O": 0.39, "Si": 0.0, "Hf": 0.61, "Dy": 0.0, "Ge": 0.0}, "threshold_shift_V": 0.179, "largest_force_left_eV_per_angstrom": 0.103, "dopants": {"Dy": {"effective_coordination_number": 5.78, "oxygen_bond_angstrom": 2.284, "share_of_its_oxygens_on_Si": 0.41, "share_of_its_oxygens_on_Hf": 0.7}, "Ge": {"effective_coordination_number": 4.96, "oxygen_bond_angstrom": 1.821, "share_of_its_oxygens_on_Si": 0.1, "share_of_its_oxygens_on_Hf": 0.8}}, "Si_O_Si_bridges": 41, "oxygens_on_one_Si": 14, "O_O_bonds": 0}, "structure_from_the_learned_potentials": {"cell_angstrom": [10.5, 10.5, 29.0], "elements": "O O Si O Si O Si O O O O Si O Si O O Si O O O O O O Si O O O O Si O O O Si Si Si O O Si O O Si O Si O O Si Si O O Si O Si Si O Si Si O O O O O O O O O O O Si O O Si Si Hf O O Hf O Hf Hf O O O O O O Hf O Hf O O O O O Hf Hf O Hf Hf O O Hf Hf O O Hf Hf Hf O O Hf O Hf O O O O O O Hf Hf O O O Hf O Hf O O O O O O O O O O O O Hf O O O Hf Hf O O O Dy Dy Dy Ge Dy O Ge O O O Dy O O O O O O Dy", "tags": "111000110001001010101111110011110111101001001100010100001011100110110101222222112212222211212222122111211211212111222212121211211121111121121121111111111111111111111", "positions_angstrom": [[7.425, 2.849, 10.301], [3.76, 5.719, 9.702], [9.692, 7.838, 10.445], [10.055, 2.446, 8.863], [4.059, 4.326, 5.913], [10.076, 6.903, 7.705], [1.447, 2.993, 16.414], [7.453, 3.616, 12.878], [9.13, 8.247, 5.827], [6.52, 6.773, 7.668], [8.006, 0.011, 5.759], [5.111, 0.347, 11.551], [5.602, 4.932, 5.848], [1.937, 6.441, 5.606], [0.656, 7.87, 9.603], [5.473, 0.71, 6.496], [5.13, 6.233, 10.432], [7.048, 4.171, 7.9], [1.989, 3.49, 14.959], [9.766, 10.467, 7.612], [9.014, 0.413, 10.018], [5.6, 7.704, 9.83], [4.507, 0.654, 10.048], [3.359, 1.565, 9.377], [3.668, 3.149, 9.58], [10.033, 6.612, 11.473], [3.003, 5.303, 5.068], [2.064, 6.485, 7.231], [9.471, 0.197, 11.51], [5.743, 1.782, 12.084], [1.372, 4.482, 9.064], [6.167, 6.512, 14.494], [3.913, 1.186, 6.34], [9.89, 9.462, 16.236], [7.508, 4.26, 9.493], [6.383, 9.864, 11.613], [7.771, 8.42, 13.619], [9.46, 9.825, 6.122], [6.429, 5.261, 10.206], [7.665, 1.368, 7.953], [1.809, 9.397, 5.863], [8.265, 7.81, 9.563], [6.841, 5.403, 6.845], [6.835, 9.361, 7.872], [9.548, 9.096, 11.509], [10.483, 3.792, 9.654], [6.793, 7.977, 8.727], [0.389, 10.054, 5.338], [3.007, 0.001, 5.63], [3.121, 2.806, 14.012], [3.948, 2.685, 5.621], [3.031, 4.487, 8.923], [1.074, 7.456, 8.066], [0.328, 6.162, 5.3], [9.141, 1.09, 8.628], [9.542, 6.713, 6.178], [0.22, 3.899, 16.962], [3.537, 4.511, 7.394], [3.67, 1.454, 14.734], [8.344, 1.171, 12.274], [9.109, 4.694, 9.589], [3.166, 1.264, 7.785], [1.465, 8.93, 7.426], [0.401, 3.286, 11.152], [4.798, 6.46, 12.02], [2.218, 7.992, 5.101], [9.51, 10.455, 15.057], [7.232, 2.424, 11.868], [8.254, 5.712, 6.065], [1.964, 1.344, 10.174], [6.946, 0.243, 7.002], [1.312, 1.985, 11.515], [9.787, 8.69, 23.495], [2.784, 2.192, 21.926], [8.033, 4.596, 23.922], [8.036, 0.782, 22.407], [9.782, 2.194, 21.923], [4.535, 0.782, 22.41], [5.184, 1.108, 16.056], [7.983, 0.964, 20.247], [2.784, 7.44, 21.91], [1.036, 9.834, 23.927], [0.89, 0.769, 20.134], [8.039, 9.838, 23.928], [9.786, 4.913, 22.107], [6.286, 8.691, 23.499], [6.284, 10.167, 22.118], [1.037, 6.028, 22.39], [4.277, 3.95, 13.793], [2.59, 3.643, 17.538], [4.532, 9.838, 23.933], [2.009, 5.867, 13.135], [9.791, 7.44, 21.907], [2.786, 3.446, 23.508], [6.285, 3.449, 23.503], [8.033, 2.152, 23.879], [2.921, 2.442, 19.814], [9.784, 3.447, 23.505], [9.787, 10.167, 22.111], [7.889, 5.164, 16.041], [2.702, 7.444, 19.837], [6.353, 2.125, 19.687], [4.537, 2.15, 23.883], [1.335, 3.587, 19.856], [7.938, 5.131, 17.992], [1.036, 0.781, 22.405], [1.092, 4.901, 18.482], [1.026, 6.249, 20.289], [1.035, 7.392, 23.866], [9.731, 7.28, 19.827], [1.036, 4.59, 23.923], [8.251, 6.967, 14.846], [5.883, 9.779, 15.187], [4.62, 3.501, 19.469], [6.286, 4.914, 22.102], [8.038, 7.398, 23.861], [6.281, 2.193, 21.923], [2.787, 4.911, 22.109], [4.363, 4.712, 17.596], [8.036, 6.031, 22.388], [3.174, 9.24, 19.28], [4.537, 4.595, 23.924], [7.925, 6.131, 20.142], [2.785, 8.689, 23.498], [7.472, 3.433, 18.74], [9.617, 10.388, 19.669], [1.031, 2.147, 23.88], [5.636, 8.848, 18.551], [9.771, 10.293, 17.709], [5.181, 3.3, 16.546], [6.287, 7.444, 21.909], [3.92, 9.877, 16.846], [1.181, 8.459, 13.108], [0.553, 8.689, 19.406], [8.295, 8.704, 19.794], [1.296, 1.434, 16.49], [4.539, 7.397, 23.861], [4.546, 6.678, 20.281], [6.373, 7.482, 19.774], [2.785, 10.165, 22.114], [9.784, 5.944, 18.312], [4.678, 0.846, 20.308], [4.536, 6.03, 22.388], [3.782, 5.982, 13.899], [6.139, 6.156, 18.095], [0.37, 0.787, 12.09], [4.032, 10.127, 12.539], [2.43, 9.706, 14.152], [6.452, 3.994, 14.729], [1.665, 10.282, 17.838], [0.552, 6.86, 12.927], [7.676, 0.074, 14.143], [6.725, 1.815, 15.078], [4.507, 10.317, 18.663], [9.922, 6.322, 14.14], [2.427, 2.344, 12.615], [3.827, 7.994, 14.376], [5.052, 8.01, 16.297], [3.25, 1.198, 18.345], [2.74, 6.139, 18.314], [4.063, 5.857, 15.975], [0.982, 9.083, 16.11], [8.836, 8.186, 16.326], [5.862, 0.962, 18.058], [5.67, 8.35, 12.961]]}, "structure_after_r2SCAN": {"cell_angstrom": [10.5, 10.5, 29.0], "elements": "O O Si O Si O Si O O O O Si O Si O O Si O O O O O O Si O O O O Si O O O Si Si Si O O Si O O Si O Si O O Si Si O O Si O Si Si O Si Si O O O O O O O O O O O Si O O Si Si Hf O O Hf O Hf Hf O O O O O O Hf O Hf O O O O O Hf Hf O Hf Hf O O Hf Hf O O Hf Hf Hf O O Hf O Hf O O O O O O Hf Hf O O O Hf O Hf O O O O O O O O O O O O Hf O O O Hf Hf O O O Dy Dy Dy Ge Dy O Ge O O O Dy O O O O O O Dy", "tags": "111000110001001010101111110011110111101001001100010100001011100110110101222222112212222211212222122111211211212111222212121211211121111121121121111111111111111111111", "positions_angstrom": [[7.36, 2.801, 10.299], [3.722, 5.717, 9.634], [9.658, 7.821, 10.443], [10.055, 2.446, 8.863], [4.059, 4.326, 5.913], [10.076, 6.903, 7.705], [1.192, 2.347, 16.164], [7.377, 3.547, 12.874], [9.13, 8.247, 5.827], [6.52, 6.773, 7.668], [8.006, 0.011, 5.759], [4.971, 0.287, 11.626], [5.602, 4.932, 5.848], [1.937, 6.441, 5.606], [0.63, 7.869, 9.61], [5.473, 0.71, 6.496], [5.083, 6.188, 10.39], [7.048, 4.171, 7.9], [1.662, 3.023, 14.752], [9.766, 10.467, 7.612], [9.001, 0.389, 10.003], [5.593, 7.673, 9.842], [4.413, 0.62, 10.109], [3.296, 1.531, 9.38], [3.578, 3.122, 9.6], [9.939, 6.563, 11.435], [3.003, 5.303, 5.068], [2.064, 6.485, 7.231], [9.414, 0.164, 11.5], [5.659, 1.729, 12.118], [1.33, 4.489, 9.043], [5.817, 6.211, 14.475], [3.913, 1.186, 6.34], [9.531, 8.961, 16.128], [7.47, 4.223, 9.499], [6.261, 9.809, 11.757], [7.49, 8.025, 13.502], [9.46, 9.825, 6.122], [6.381, 5.216, 10.203], [7.665, 1.368, 7.953], [1.809, 9.397, 5.863], [8.254, 7.811, 9.538], [6.841, 5.403, 6.845], [6.835, 9.361, 7.872], [9.446, 9.064, 11.535], [10.457, 3.793, 9.656], [6.793, 7.977, 8.727], [0.389, 10.054, 5.338], [3.007, 0.001, 5.63], [2.957, 2.544, 13.9], [3.948, 2.685, 5.621], [2.987, 4.466, 8.905], [1.074, 7.456, 8.066], [0.328, 6.162, 5.3], [9.141, 1.09, 8.628], [9.542, 6.713, 6.178], [-0.128, 3.056, 16.788], [3.537, 4.511, 7.394], [3.547, 1.219, 14.635], [8.26, 1.1, 12.261], [9.064, 4.661, 9.611], [3.166, 1.264, 7.785], [1.465, 8.93, 7.426], [0.386, 3.25, 11.136], [4.654, 6.323, 11.962], [2.218, 7.992, 5.101], [9.244, 9.97, 14.943], [7.159, 2.354, 11.858], [8.254, 5.712, 6.065], [1.846, 1.263, 10.056], [6.946, 0.243, 7.002], [1.251, 1.9, 11.419], [9.314, 8.034, 23.343], [2.311, 1.536, 21.775], [7.56, 3.94, 23.77], [7.563, 0.126, 22.255], [9.309, 1.539, 21.772], [4.061, 0.126, 22.258], [5.019, 0.717, 15.918], [7.508, 0.325, 20.119], [2.311, 6.784, 21.758], [0.562, 9.178, 23.775], [0.394, 0.07, 20.022], [7.566, 9.183, 23.776], [9.313, 4.257, 21.956], [5.813, 8.035, 23.347], [5.811, 9.511, 21.966], [0.564, 5.372, 22.238], [4.058, 3.736, 13.793], [2.267, 3.084, 17.294], [4.059, 9.182, 23.781], [1.829, 5.692, 13.036], [9.318, 6.785, 21.756], [2.313, 2.79, 23.356], [5.812, 2.793, 23.351], [7.56, 1.497, 23.727], [2.59, 1.926, 19.722], [9.311, 2.791, 23.354], [9.314, 9.511, 21.96], [7.561, 4.749, 15.939], [2.198, 6.855, 19.667], [5.943, 1.58, 19.571], [4.064, 1.495, 23.732], [0.936, 2.95, 19.658], [7.479, 4.54, 17.88], [0.562, 0.125, 22.254], [0.655, 4.213, 18.253], [0.564, 5.586, 20.147], [0.562, 6.736, 23.714], [9.306, 6.612, 19.67], [0.563, 3.934, 23.772], [7.952, 6.55, 14.688], [5.692, 9.433, 15.066], [4.255, 2.977, 19.38], [5.812, 4.258, 21.95], [7.565, 6.742, 23.709], [5.808, 1.537, 21.771], [2.314, 4.255, 21.958], [3.957, 4.301, 17.449], [7.563, 5.375, 22.236], [2.758, 8.618, 19.028], [4.064, 3.939, 23.772], [7.465, 5.513, 19.98], [2.312, 8.033, 23.346], [7.142, 2.811, 18.634], [9.122, 9.749, 19.546], [0.558, 1.492, 23.728], [5.254, 8.347, 18.44], [9.372, 9.81, 17.595], [4.953, 2.931, 16.494], [5.814, 6.788, 21.757], [3.609, 9.466, 16.649], [0.974, 8.314, 13.208], [0.12, 8.026, 19.248], [7.864, 8.056, 19.662], [1.216, 0.755, 16.075], [4.066, 6.741, 23.709], [4.067, 6.101, 20.112], [5.909, 6.905, 19.632], [2.312, 9.509, 21.962], [9.354, 5.258, 18.158], [4.249, 0.242, 20.164], [4.063, 5.374, 22.237], [3.597, 5.771, 13.819], [5.714, 5.626, 17.972], [0.304, 0.755, 12.07], [3.884, 10.012, 12.558], [2.164, 9.507, 14.406], [6.186, 3.612, 14.641], [1.203, 9.772, 17.82], [0.387, 6.717, 12.94], [7.471, -0.273, 13.916], [6.561, 1.454, 14.984], [4.077, 9.789, 18.47], [9.733, 6.087, 14.086], [2.479, 2.182, 12.407], [3.571, 7.747, 14.349], [4.845, 7.601, 16.185], [2.788, 0.666, 18.277], [2.246, 5.516, 18.187], [3.716, 5.54, 15.918], [0.608, 8.538, 16.12], [8.445, 7.723, 16.227], [5.454, 0.469, 17.943], [5.365, 8.208, 12.93]]}, "notes_on_the_results": {"known_limit": "Where our DFT code holds a lanthanide's 4f shell in the core, it uses pslibrary's PAW files with an added f projector. That projector was set by agreement with VASP, so a repeat in VASP isn't wholly independent. "}, "run_times": ["melt and quench of 2 cells with the learned potential PET-MAD, 64 runs (165 atoms): 2,456 to 5,057 s each on 4 vCPUs (AMD EPYC, Intel Xeon).", "r²SCAN relaxation in our DFT code, 128 runs (165 atoms): 150 to 1,393 s each on 16 vCPUs (AMD EPYC, Intel Xeon).", "HSE06 single point in our DFT code, 3 runs (165 atoms): 461 to 1,679 s each on 16 vCPUs (AMD EPYC, Intel Xeon)."]}